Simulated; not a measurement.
{"formula": "Sr12Co10O27", "space_group": "P1", "property": "refractive index and optical absorption", "method": {"name": "r²SCAN+U by independent particles, moved to HSE06's gap, without excitons, local fields, phonons or spin–orbit coupling", "program": "dft", "known_error": "We have no test on magnets, and in our tests on 54 other crystals with direct gaps over 1.2 eV, it missed the refractive index measured below the gap by 3% on average."}, "notes": ["The onsets share the error of HSE06's gap. In our tests on 44 magnetic insulators of 3d metals, HSE06 missed the measured gap, mostly an edge of absorption, by 0.7 eV on average, and was usually too wide.", "Coordinates of k are in the reciprocal axes of the conventional cell.", "The remaining notes are on the crystal's structure and ground state.", "In our tests on oxides, the gap in r²SCAN with a U missed measured ones by 0.5 eV on average, and was about as often too wide as too narrow.", "r²SCAN+U can choose the wrong magnetic order, or give one to a crystal that really has none."], "caution": "Some of these results are doubtful; see the notes after them.", "structure": {"cell": {"a": 9.384, "b": 9.422, "c": 10.043, "alpha": 90.31, "beta": 117.68, "gamma": 119.58}, "sites": [["Sr", "1a", 0, 0, 0], ["Sr", "1a", 0.0051, 0.4994, 0.499], ["Sr", "1a", 0.187, 0.9157, 0.7448], ["Sr", "1a", 0.1836, 0.4097, 0.2489], ["Sr", "1a", 0.3546, 0.137, 0.5079], ["Sr", "1a", 0.374, 0.649, 0.0143], ["Sr", "1a", 0.4484, 0.5478, 0.7365], ["Sr", "1a", 0.465, 0.055, 0.2408], ["Sr", "1a", 0.627, 0.2708, 0.0093], ["Sr", "1a", 0.6368, 0.7833, 0.4992], ["Sr", "1a", 0.8191, 0.6968, 0.2562], ["Sr", "1a", 0.8214, 0.1841, 0.7461], ["Co", "1a", 0.0343, 0.6674, 0.0599], ["Co", "1a", 0.2176, 0.2524, 0.8336], ["Co", "1a", 0.2221, 0.7573, 0.3379], ["Co", "1a", 0.4066, 0.3446, 0.1238], ["Co", "1a", 0.4142, 0.849, 0.6267], ["Co", "1a", 0.6022, 0.4417, 0.4131], ["Co", "1a", 0.6045, 0.9423, 0.9163], ["Co", "1a", 0.7936, 0.5439, 0.6909], ["Co", "1a", 0.8227, 0.0452, 0.2128], ["Co", "1a", 1.0014, 0.1475, 0.5358], ["O", "1a", 0.1133, 0.3567, 0.6903], ["O", "1a", 0.1258, 0.8725, 0.2023], ["O", "1a", 0.1596, 0.3112, 0.9812], ["O", "1a", 0.1656, 0.8128, 0.4823], ["O", "1a", 0.2848, 0.7085, 0.1919], ["O", "1a", 0.2869, 0.2105, 0.6931], ["O", "1a", 0.3015, 0.1351, 0.9798], ["O", "1a", 0.307, 0.6416, 0.4789], ["O", "1a", 0.3432, 0.7419, 0.7685], ["O", "1a", 0.3442, 0.2417, 0.272], ["O", "1a", 0.4778, 0.4522, 0.9816], ["O", "1a", 0.4798, 0.9542, 0.4807], ["O", "1a", 0.5118, 0.5509, 0.2694], ["O", "1a", 0.521, 0.0605, 0.7715], ["O", "1a", 0.5343, 0.9839, 0.0565], ["O", "1a", 0.5391, 0.4902, 0.5593], ["O", "1a", 0.6567, 0.3799, 0.2692], ["O", "1a", 0.6606, 0.8818, 0.768], ["O", "1a", 0.7095, 0.838, 0.06], ["O", "1a", 0.71, 0.3383, 0.5707], ["O", "1a", 0.8219, 0.9435, 0.37], ["O", "1a", 0.8553, 0.6512, 0.5461], ["O", "1a", 0.8564, 0.1463, 0.0601], ["O", "1a", 0.9583, 0.5444, 0.1813], ["O", "1a", 0.9657, 0.047, 0.6878], ["O", "1a", 0.9941, 0.2504, 0.3775], ["O", "1a", 0.9726, 0.712, 0.8752]], "relaxed_in": "r²SCAN+U (U = 2.3 eV on Co)", "starting_structure": "a calculated one from the Materials Project"}, "values": {"refractive_index_at_long_wavelengths": 2.08, "electronic_permittivity": 4.32, "refractive_index_at_589_nm": 2.18, "refractive_index_at_589_nm_by_polarisation": {"at 7° from a": 2.05, "at 35° from b": 2.12, "nearly perpendicular to the ab plane": 2.35}, "birefringence_at_long_wavelengths": 0.235, "birefringence_at_589_nm": 0.299, "abbe_number": null, "onset_of_direct_absorption_at_1_per_μm_eV": 2.55, "onset_above_band_gap_eV": 0.2, "onset_of_direct_absorption_at_10_per_μm_eV": 3.43, "direct_absorption_at_589_nm_per_μm": 0, "efficiency_of_an_ideal_solar_cell_0.5_μm_thick_by_direct_absorption_percent": 10.3}, "ground_state": {"method": "r²SCAN+U", "program": "dft", "energy_above_hull_meV_per_atom": 12, "magnetic_order": "ferrimagnetic"}, "notes_on_the_results": {"notes": ["Every transition is moved up by 1.31 eV, which makes the least direct gap 2.37 eV, as in HSE06. That is also its band gap, to within 0.02 eV. The calculated cell is nearly 2 copies of a smaller one, whose bands it folds together, so the least direct gap here may be an indirect gap of that smaller cell.", "The transition across r²SCAN+U's least direct gap, at a point near k = (−0.59, 0.28, 0.04) in this cell's folded zone, is forbidden or nearly so: its Kane energy 2|p|²/m is under 0.01 eV. The first transition at that point whose mean Kane energy is 1 eV or more lies 2.75 eV higher.", "Some polarisation reaches 1 per μm at 2.40 eV, and at 2.57 eV all of them do, a spread of 0.17 eV. The first polarisation lies at 23° from a and the last at 41° from a, 50° apart. In between, the strongest absorption falls back to 0.41 per μm, at 2.46 eV.", "Up to 9 eV, the mean ε₂, smoothed by 0.1 eV, has peaks of 5.1 at 5.9 eV and 3.3 at 7.3 eV.", "The mean index rises by 0.1229 from 656 to 486 nm, for an Abbe number of 9.6, which doesn't count, since the crystal absorbs at or near those wavelengths.", "Sunlight (AM1.5G) offers 8.2 mA/cm² above the band gap of 2.35 eV, of which a film 500 nm thick on a mirror, with no reflection at its front, absorbs 5.5. With only the radiative loss of a perfect absorber with that gap, a film's efficiency would be 10.3%. That is as uncertain as the absorption near the edge.", "The shift exceeds the gap that it corrects, so the strength of the absorption near the edge is uncertain. Where that absorption is strong, the index is uncertain too, even at long wavelengths. In a magnet one shift for all transitions is crude, and those within an ion's own shell, which colour many such crystals, are missing.", "The remaining notes are on the crystal's structure and ground state.", "Its opposed Co moments are equal, as in an antiferromagnet, and it counts as ferrimagnetic only because no symmetry relates their sites."]}, "run_times": {"this_property": ["HSE06 single point with band energies (49 atoms, 12 k-points, bands at 8 k-points, spin-polarised): 4.0 min on 32 vCPUs (AMD EPYC).", "r²SCAN+U single point with independent-particle optics (49 atoms, 4×4×4 k-mesh, 477 bands, k·p interpolation between the k-points, spin-polarised): 34 s on one H100 GPU.", "r²SCAN+U single point with independent-particle optics (49 atoms, 4×4×4 k-mesh, 1 k-point for the optics, 172 empty bands, spin-polarised): 2.0 min on one H100 GPU.", "Together these used 2.1 vCPU-hours and 2.6 min of an H100."]}}